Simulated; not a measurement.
{"formula": "Pt5Al3", "space_group": "Pbam", "property": "phonon spectrum", "method": {"name": "harmonic phonons by finite displacements in r²SCAN", "program": "The DFT code for the forces and phonopy 4.13 for the interpolation, with our own scripts for the force constants and sums", "known_error": "In our tests on crystals that r²SCAN makes metals without moments, the entropy at 298 K was typically 2% from the measured one and at worst 13% too low (13 crystals), the highest optical frequency at Γ, without any longitudinal shift, typically 4% and at worst 14% (14), and the zone's boundary wasn't tested."}, "notes": ["The force constants are from frozen waves at 8 distinct wavevectors, on a superlattice that is at least 7 Å across. The softest waves were calculated again with more k-points.", "The electrons are smeared by 0.15 eV, which weakens any anomaly that comes from the Fermi surface.", "On a superlattice under 10 Å across the displacements may be off by 5% or more, since it has few of the long waves on which they rest.", "The sums over the modes are given whether or not the crystal survives to each temperature, and leave out anharmonicity, thermal expansion and the electrons' part.", "The k-points can move a metal's low modes far: in our tests a denser mesh raised one by half in one metal, and made a large imaginary one real in another.", "An instability that the Fermi surface causes between the calculated wavevectors could be missed, as could a weak one to a uniform strain.", "The Debye temperature is that of a Debye spectrum with the same mean frequency, and can lie far from the usual one, which rests on the sound waves.", "The dispersion's lines are in the reciprocal axes of the conventional cell, and run from Γ up to the wave that doubles the primitive cell. A point with * is interpolated, which is least sure for the lowest branches, and can make a real mode imaginary. On a superlattice under 10 Å across, a low mode with * can be off by half or more, as one was in our test of HfVGe.", "Wavevectors q are in the reciprocal axes of the conventional cell.", "The values leave out spin–orbit coupling."], "values": {"has_imaginary_modes": false, "highest_frequency_cm-1": 368, "optical_frequencies_at_gamma_cm-1": [40, 50, 53, 57, 69, 72, 74, 74, 88, 89, 96, 97, 103, 104, 109, 110, 122, 122, 132, 134, 148, 151, 151, 152, 154, 170, 182, 197, 205, 209, 238, 246, 253, 260, 260, 261, 274, 274, 277, 282, 297, 325, 325, 358, 360], "frequencies_at_zone_boundary_cm-1": {"q = (0, 0, 1/2)": [16, 52, 56, 61, 63, 68, 70, 72, 74, 77, 87, 89, 92, 94, 95, 95, 105, 110, 116, 118, 120, 136, 137, 138, 140, 141, 143, 147, 176, 187, 202, 203, 210, 224, 231, 238, 265, 269, 270, 276, 277, 281, 294, 317, 341, 345, 354, 360], "q = (0, 1/2, 0)": [28, 28, 35, 35, 52, 52, 62, 62, 73, 73, 82, 82, 84, 84, 97, 97, 108, 108, 117, 117, 131, 131, 140, 140, 152, 152, 152, 152, 178, 178, 202, 202, 222, 222, 249, 249, 262, 262, 267, 267, 272, 272, 291, 291, 325, 325, 357, 357], "q = (0, 1/2, 1/2)": [40, 40, 56, 56, 63, 63, 72, 72, 79, 79, 87, 87, 89, 89, 96, 96, 112, 112, 116, 116, 129, 129, 139, 139, 141, 141, 144, 144, 182, 182, 206, 206, 215, 215, 235, 235, 267, 267, 272, 272, 277, 277, 307, 307, 342, 342, 358, 358], "q = (1/2, 0, 1/2)": [41, 41, 58, 58, 66, 66, 76, 76, 87, 87, 89, 89, 95, 95, 106, 106, 109, 109, 116, 116, 128, 128, 135, 135, 147, 147, 157, 157, 175, 175, 210, 210, 225, 225, 244, 244, 274, 274, 276, 276, 282, 282, 315, 315, 350, 350, 357, 357], "q = (1/2, 1/2, 1/2)": [44, 44, 56, 56, 61, 61, 77, 77, 89, 89, 89, 89, 90, 90, 104, 104, 110, 110, 116, 116, 130, 130, 136, 136, 145, 145, 157, 157, 175, 175, 217, 217, 217, 217, 244, 244, 274, 274, 276, 276, 280, 280, 314, 314, 349, 349, 358, 358], "q = (1/2, 0, 0)": [49, 49, 65, 65, 68, 68, 70, 70, 72, 72, 83, 83, 94, 94, 99, 99, 115, 115, 121, 121, 131, 131, 145, 145, 149, 149, 162, 162, 164, 164, 204, 204, 225, 225, 256, 256, 264, 264, 279, 279, 284, 284, 308, 308, 325, 325, 367, 367], "q = (1/2, 1/2, 0)": [56, 56, 61, 61, 67, 67, 70, 70, 73, 73, 85, 85, 89, 89, 98, 98, 116, 116, 119, 119, 132, 132, 147, 147, 149, 149, 162, 162, 164, 164, 206, 206, 222, 222, 256, 256, 264, 264, 279, 279, 286, 286, 307, 307, 325, 325, 368, 368]}, "dispersion_cm-1": {"(ζ, 0, 0)": {"ζ = 0": [0, 0, 0, 40, 50, 53, 57, 69, 72, 74, 74, 88, 89, 96, 97, 103, 104, 109, 110, 122, 122, 132, 134, 148, 151, 151, 152, 154, 170, 182, 197, 205, 209, 238, 246, 253, 260, 260, 261, 274, 274, 277, 282, 297, 325, 325, 358, 360], "ζ = 1/4*": [30, 39, 47, 57, 61, 64, 68, 69, 73, 74, 80, 86, 88, 91, 97, 102, 105, 107, 116, 127, 128, 128, 139, 140, 153, 156, 157, 162, 166, 174, 199, 206, 221, 229, 249, 259, 261, 266, 268, 272, 272, 282, 298, 303, 325, 325, 361, 363], "ζ = 1/2": [49, 49, 65, 65, 68, 68, 70, 70, 72, 72, 83, 83, 94, 94, 99, 99, 115, 115, 121, 121, 131, 131, 145, 145, 149, 149, 162, 162, 164, 164, 204, 204, 225, 225, 256, 256, 264, 264, 279, 279, 284, 284, 308, 308, 325, 325, 367, 367]}, "(0, ζ, 0)": {"ζ = 0": [0, 0, 0, 40, 50, 53, 57, 69, 72, 74, 74, 88, 89, 96, 97, 103, 104, 109, 110, 122, 122, 132, 134, 148, 151, 151, 152, 154, 170, 182, 197, 205, 209, 238, 246, 253, 260, 260, 261, 274, 274, 277, 282, 297, 325, 325, 358, 360], "ζ = 1/4*": [14, 18, 34, 41, 45, 49, 56, 70, 73, 75, 78, 82, 88, 89, 96, 100, 107, 108, 112, 121, 126, 134, 135, 146, 151, 152, 152, 153, 173, 181, 199, 204, 212, 233, 246, 254, 255, 262, 267, 271, 271, 276, 286, 295, 325, 325, 357, 359], "ζ = 1/2": [28, 28, 35, 35, 52, 52, 62, 62, 73, 73, 82, 82, 84, 84, 97, 97, 108, 108, 117, 117, 131, 131, 140, 140, 152, 152, 152, 152, 178, 178, 202, 202, 222, 222, 249, 249, 262, 262, 267, 267, 272, 272, 291, 291, 325, 325, 357, 357]}, "(0, 0, ζ)": {"ζ = 0": [0, 0, 0, 40, 50, 53, 57, 69, 72, 74, 74, 88, 89, 96, 97, 103, 104, 109, 110, 122, 122, 132, 134, 148, 151, 151, 152, 154, 170, 182, 197, 205, 209, 238, 246, 253, 260, 260, 261, 274, 274, 277, 282, 297, 325, 325, 358, 360], "ζ = 1/4*": [29, 48, 52, 54, 55, 56, 62, 68, 69, 72, 77, 84, 86, 93, 100, 106, 112, 112, 120, 121, 124, 127, 132, 132, 146, 150, 151, 157, 174, 184, 196, 205, 212, 224, 245, 250, 267, 268, 271, 274, 277, 282, 285, 286, 333, 335, 356, 359], "ζ = 1/2": [16, 52, 56, 61, 63, 68, 70, 72, 74, 77, 87, 89, 92, 94, 95, 95, 105, 110, 116, 118, 120, 136, 137, 138, 140, 141, 143, 147, 176, 187, 202, 203, 210, 224, 231, 238, 265, 269, 270, 276, 277, 281, 294, 317, 341, 345, 354, 360]}}, "density_of_states": {"bin_width_cm-1": 20, "percent_of_modes": [0, 1, 8, 12, 10, 9, 9, 9, 4, 1, 5, 3, 4, 10, 5, 2, 3, 4, 1]}, "mean_frequency_cm-1": 169, "mean_frequency_by_element_cm-1": {"Pt": 109, "Al": 268}, "debye_temperature_of_the_mean_frequency_K": 324, "widest_gap_cm-1": 9, "branch_groups": [{"branches": 30, "range_cm-1": [0, 187], "kinetic_energy_percent": {"Pt": 96}}, {"branches": 14, "range_cm-1": [196, 317], "kinetic_energy_percent": {"Al": 94}}, {"branches": 4, "range_cm-1": [325, 368], "kinetic_energy_percent": {"Al": 95}}], "zero_point_energy_meV_per_atom": 31.4, "vibrational_free_energy_meV_per_atom": {"50 K": 31, "100 K": 26, "200 K": 5, "298 K": -26, "600 K": -166, "1000 K": -410}, "vibrational_entropy_J_per_K_mol_atoms": {"50 K": 4.7, "100 K": 13.1, "200 K": 26.3, "298 K": 35.2, "600 K": 52.0, "1000 K": 64.6}, "isochoric_heat_capacity_J_per_K_mol_atoms": {"50 K": 8.4, "100 K": 15.8, "200 K": 21.6, "298 K": 23.3, "600 K": 24.5, "1000 K": 24.8}, "isochoric_specific_heat_at_298_K_J_per_g_K": 0.176, "mean_on_site_force_constant_N_per_m": {"Pt": 165, "Al": 120}, "rms_displacement_along_one_axis_at_298_K_Å": {"Pt": 0.076, "Al": 0.08}, "rms_displacement_along_one_axis_at_0_K_Å": {"Pt": 0.031, "Al": 0.051}, "rms_displacement_by_axis_at_298_K_Å": {"Pt": {"a": 0.079, "b": 0.079, "c": 0.069}, "Al": {"a": 0.084, "b": 0.08, "c": 0.078}}}, "structure": {"cell": {"a": 5.423, "b": 10.797, "c": 3.97}, "sites": [["Pt", "2a", 0, 0, 0], ["Pt", "4g", 0.0692, 0.2686, 0], ["Pt", "4h", 0.2076, 0.6073, 0.5], ["Al", "2c", 0, 0.5, 0], ["Al", "4h", 0.1834, 0.8606, 0.5]], "relaxed_in": "r²SCAN", "starting_structure": "a calculated one from the Materials Project"}, "ground_state": {"method": "r²SCAN", "program": "dft", "energy_above_hull_meV_per_atom": 0, "magnetic_order": "none"}, "notes_on_the_results": {"notes": ["The zone's boundary is listed only where a wave doubles the cell. The softest mode there has 97% of its kinetic energy on Pt. Pt moves furthest."]}, "run_times": {"this_property": ["r²SCAN single point (16 atoms, 192 k-points): 29 s on 4 vCPUs (AMD EPYC).", "r²SCAN single point, 80 runs: from 13 s (16 atoms, 480 k-points) to 2.0 min (32 atoms, 240 k-points) on 16 vCPUs, summing to 61 min.", "phonopy, phonon spectrum and thermal properties from given force constants (16 atoms): 2 s on 4 vCPUs (AMD EPYC).", "phonopy, phonon density of states from given force constants (16 atoms): 2 s on 4 vCPUs (AMD EPYC).", "phonopy, phonon dispersion from given force constants (16 atoms): 1 s on 4 vCPUs (AMD EPYC).", "Together these used 16 vCPU-hours."]}}